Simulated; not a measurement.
{"formula": "V5FeRu2", "space_group": "I4/mmm", "property": "magnetic ground state among collinear orders", "method": {"name": "r²SCAN", "program": "dft", "known_error": "On metals of V to Ni other than oxides and halides in our tests, it told rightly whether a magnet has a net moment or is an antiferromagnet in 82 of 96, made strong magnets' net moments 14% too large on average, and gave moments to 13 of 22 that have no magnetic order. Its competing phases and elements may have used any of our builds. Put on one zero, their energies agreed within 0.13 meV per atom in nine of ten, but about one magnetic run in fifty ended in another state."}, "notes": ["The moments are spins alone, and a site's is that within a sphere whose radius is about 0.4 of its atom's shortest bond.", "A label such as V1 counts that element's sites, in the structure's order.", "The polarisation is averaged over about 0.1 eV.", "Moments that are too large can reverse the polarisation's sign, as they do in iron.", "r²SCAN puts the magnetic metals Cr, Fe and Co too low in energy beside many of their compounds, so one that has been made can seem unstable, most of all where that element is among its competing phases.", "In our tests r²SCAN made most magnetic metals' net moments too large, a few by over half. A weak moment can be several times too large, and even a large one may not be real."], "caution": "Some of these results are doubtful; see the notes after them.", "structure": {"cell": {"a": 4.174, "c": 11.923}, "sites": [["V", "2a", 0, 0, 0], ["V", "8g", 0, 0.5, 0.122], ["Fe", "2b", 0, 0, 0.5], ["Ru", "4e", 0, 0, 0.2507]], "relaxed_in": "r²SCAN", "starting_structure": "a calculated one from the Alexandria database"}, "values": {"magnetic_order": "ferrimagnetic", "kind_of_order_is_decided_in_this_method": true, "net_moment_μB_per_formula_unit": 1.13, "magnetisation_T": 0.13, "site_moments_μB": {"V1": 0.61, "V2": -0.44, "Fe": 2.22, "Ru": 0.18}, "spin_polarisation_at_fermi_level_percent": 5, "list_of_orders": [{"order": "parallel spins on Fe with V2 opposed", "energy_meV_per_magnetic_atom": 0}, {"order": "spins opposed in all of the Fe–Fe pairs at 4.17 Å and half at 6.65 Å", "energy_meV_per_magnetic_atom": 18.1}, {"order": "spins opposed in none of the Fe–Fe pairs at 4.17 Å and all at 6.65 Å", "energy_meV_per_magnetic_atom": 21}, {"order": "no moments", "energy_meV_per_magnetic_atom": 100}]}, "ground_state": {"method": "r²SCAN", "program": "dft", "energy_above_hull_meV_per_atom": 65}, "notes_on_the_results": {"notes": ["By their coarse meshes of k-points, the list's energies can be several meV off.", "This is the lowest state found from 25 collinear starts. The list's distances and energies, per magnetic atom, are from rougher runs with fewer k-points, on the structure relaxed from parallel spins. With the two compared states relaxed and with the full k-points, the best other state whose large spins aren't parallel lies 18.9 meV per magnetic atom higher. The atoms that count as magnetic here are 1/5 of the V and all of the Fe."]}}